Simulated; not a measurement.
{"formula": "Ca3Co7B2", "space_group": "R-3m", "property": "relaxed structure and formation energy", "method": {"name": "r²SCAN", "program": "dft", "known_error": "On magnetic metals in our tests, it missed measured formation enthalpies by 0.08 eV per atom and volumes by 2% on average. Its competing phases and elements may have used any of our builds. Put on one zero, their energies agreed within 0.13 meV per atom in nine of ten, but about one magnetic run in fifty ended in another state."}, "notes": ["A learned potential took the relaxation's first steps, and DFT finished it. No distortion of lower symmetry was looked for, except any that an order of spins or orbitals brings, so the crystal may be unstable against one.", "The hull is built from a list of measured and predicted phases of these elements, in the same method. Most of those were relaxed by a learned potential and then loosely by DFT, which in a few left the potential's cell as it was.", "In our tests the cohesive energies of 22 transition metals missed by 0.4 eV per atom on average, and a compound carries its elements' errors in proportion.", "The states at the Fermi level are averaged over about 0.1 eV.", "A label such as Ca1 counts that element's sites, in the structure's order.", "The formation energy is relative to fcc Ca, ferromagnetic fcc Co (lower in r²SCAN than its usual form) and α-rhombohedral B.", "Our list of phases has no other structure of this formula, so none was compared.", "r²SCAN puts the magnetic metals Cr, Fe and Co too low in energy beside many of their compounds, so one that has been made can seem unstable, most of all where that element is among its competing phases. In our tests, the formation energies of CoSb, Co₂P, Zr₂Co, HfCo₂, FeGe, FeSi and Cr₃Si lay about 0.1 to 0.2 eV per atom above measured ones, but those of Pt's alloys with Cr or Fe (CrPt₃, FePt, FePt₃ and Fe₃Pt) lay about as far below.", "r²SCAN can give a metal moments that are too large, or that the real one lacks, and can choose the wrong order."], "structure": {"cell": {"a": 5.196, "c": 20.895}, "sites": [["Ca", "3a", 0, 0, 0], ["Ca", "6c", 0, 0, 0.1462], ["Co", "3b", 0, 0, 0.5], ["Co", "18h", 0.1607, 0.8393, 0.4002], ["B", "6c", 0, 0, 0.3292]], "relaxed_in": "r²SCAN", "before_relaxation": {"source": "a calculated one from the Alexandria database", "space_group": "R-3m", "cell": {"a": 5.154, "c": 20.974}, "sites": [["Ca", "3a", 0, 0, 0], ["Ca", "6c", 0, 0, 0.1435], ["Co", "3b", 0, 0, 0.5], ["Co", "18h", 0.1644, 0.8356, 0.3998], ["B", "6c", 0, 0, 0.3319]]}}, "values": {"formation_energy_eV_per_atom": -0.005, "energy_above_hull_meV_per_atom": 150, "cohesive_energy_eV_per_atom": 4.32, "band_gap_eV": 0.0, "states_at_fermi_level_per_eV_per_atom": 0.63, "unenhanced_sommerfeld_coefficient_mJ_per_K2_per_mol_of_atoms": 1.49, "density_g_per_cm3": 5.65, "volume_Å3_per_atom": 13.57, "magnetic_order": "antiferromagnetic", "kind_of_order_is_decided_in_this_method": true, "net_moment_μB_per_formula_unit": 0.0, "dimensions_of_bonding": 3, "is_polar": false, "nearest_neighbours_Å": {"Co–B": 2.03, "Co–Co": 2.51, "Ca–Co": 2.95}, "neighbours": {"Ca1": "12 Co at 2.95 Å, 6 B at 3.00 Å and 2 Ca at 3.05 Å", "Ca2": "12 Co (3 at 2.96, 3 at 3.03 and 6 at 3.08 Å) and 4 Ca (1 at 3.05 and 3 at 3.12 Å)", "Co1": "6 Co at 2.54 Å and 6 Ca at 3.03 Å [icosahedron]", "Co2": "2 B at 2.03 and 2.07 Å (94° apart), 6 Co at 2.51 to 2.79 Å and 5 Ca (2 at 2.95, 1 at 2.96 and 2 at 3.08 Å)", "B": "6 Co (3 at 2.03 and 3 at 2.07 Å) and 3 Ca at 3.00 Å"}, "lowest_mixture_of_other_formulas": [{"formula": "CaCoB", "space_group": "P4/nmm", "share_of_atoms": 0.5, "formation_energy_eV_per_atom": -0.312, "structure_is_from": "OQMD"}, {"formula": "Co", "share_of_atoms": 0.417}, {"formula": "Ca", "share_of_atoms": 0.083}], "energy_above_that_mixture_meV_per_atom": 150}, "notes_on_the_results": {"notes": ["The relaxed crystal is itself among the listed phases, one built by analogy with a form of Ca₃Ni₇B₂."]}, "run_times": {"relaxation_and_ground_state": ["The learned potential PET-OMat, first guess at the structure, which DFT may not use (12 atoms): 8 s on 4 vCPUs (AMD EPYC).", "r²SCAN single point, 6 runs (12 atoms): from 13 s (320 k-points, light settings) to 50 s (320 k-points, spin-polarised, light settings) on 4 vCPUs (Intel Xeon), summing to 2.8 min.", "r²SCAN single point, 18 runs (spin-polarised): from 6 s (12 atoms, 392 k-points, light settings) to 63 s (12 atoms, 320 k-points, light settings) on 16 vCPUs, summing to 6.8 min.", "r²SCAN relaxation, 3 runs (spin-polarised): from 13 s (12 atoms, 256 k-points, 7 steps) to 22 s (24 atoms, 121 k-points, 6 steps) on 16 vCPUs (AMD EPYC), summing to 50 s.", "r²SCAN single point with band energies (24 atoms, 392 k-points, bands at 88 k-points, spin-polarised): 72 s on 16 vCPUs (Intel Xeon).", "Together these used 2.6 vCPU-hours."]}}